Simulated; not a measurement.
{"formula": "KNa2NpCl6", "space_group": "R3", "property": "band gap", "method": {"name": "HSE06, without phonons or spin–orbit coupling", "program": "dft", "known_error": "We have no test on such magnets, and in our tests on four magnetic dioxides of actinides HSE06 missed the measured gap by 0.3 eV on average."}, "notes": ["Spin–orbit coupling, which is left out, splits a partly filled f shell, and may change this gap markedly.", "The remaining notes are on the crystal's structure and ground state.", "A partly filled 5f shell has several states in r²SCAN, and a calculation can end in one that is up to 0.1 eV per atom above the lowest, with another gap and another ranking of the magnetic orders.", "The ground state's moments on neptunium are the spins alone, without the orbital moments that spin–orbit coupling brings. The real moments on neptunium, and their order, may be quite different, or they may vanish.", "r²SCAN puts the filled 5f levels of neptunium too high and the empty ones too low, so the real gap may be much wider than r²SCAN's, as it was by 1.5 to 2 eV in our tests of three dioxides.", "r²SCAN+rVV10 can choose the wrong magnetic order, or give one to a crystal that really has none."], "caution": "The crystal's structure or ground state is in some doubt; see the notes after the results.", "structure": {"cell": {"a": 7.122, "c": 19.264}, "sites": [["K", "3a", 0, 0, 0], ["Na", "3a", 0, 0, 0.2041], ["Na", "3a", 0, 0, 0.714], ["Np", "3a", 0, 0, 0.5163], ["Cl", "9b", 0.0143, 0.3481, 0.7822], ["Cl", "9b", 0.0756, 0.7203, 0.2788]], "relaxed_in": "r²SCAN+rVV10", "starting_structure": "a calculated one from the Alexandria database"}, "values": {"band_gap_eV": 3.85, "gap_type": "direct", "valence_top_at": "Γ", "conduction_bottom_at": "Γ", "least_direct_gap_eV": 3.85, "band_gap_with_spin_orbit_eV": null}, "ground_state": {"method": "r²SCAN+rVV10", "program": "dft", "energy_above_hull_meV_per_atom": 60, "band_gap_eV": 1.94, "band_gap_with_spin_orbit_eV": 1.89, "magnetic_order": "ferromagnetic", "kind_of_order_is_decided_in_this_method": false}, "notes_on_the_results": {"notes": ["Both edges belong to the majority spin.", "HSE06 with spin–orbit coupling isn't set up here for magnets. The change that the coupling makes in r²SCAN+rVV10 would leave a gap of 3.80 eV, but what it does to this partly filled shell there needn't hold in HSE06.", "The remaining notes are on the crystal's structure and ground state.", "The magnetic order is undecided, since the lowest states are too close to rank with confidence. The spins lie 7.1 Å or more apart and hardly couple, so they would be paramagnetic at all but the lowest temperatures."]}, "run_times": {"this_property": ["HSE06 single point with band energies, 2 runs (10 atoms, 3×3×3 k-mesh, bands at 3 k-points, spin-polarised): 2.0 to 3.2 min each on 16 vCPUs (Intel Xeon).", "PBEsol+U single point, 3 runs (10 atoms, 2×2×2 k-mesh, spin-polarised): 8 to 28 s each on 4 vCPUs (Intel Xeon), summing to 53 s.", "PBEsol+U search for the lowest filling of the orbitals (10 atoms, 2×2×2 k-mesh, spin-polarised, light settings): 39 s on 4 vCPUs (Intel Xeon).", "Together these used 89 vCPU-minutes."]}}